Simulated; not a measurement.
{"material": "amorphous As₁₉Ge₆Te₆₈Se₇", "family": "selector and phase-change alloys", "design": {"base": "Te", "second": "Ge", "second_percent": 6, "third": "Se", "third_percent": 7, "fourth": "As", "fourth_percent": 19}, "nominal_atomic_percent": {"As": 19.0, "Ge": 6.0, "Se": 7.0, "Te": 68.0}, "method": "One cell of this glass, which learned potentials quenched from the melt and DFT then relaxed. One cell's values scatter about the glass's. The melts were cooled under a load, which was chosen to bring six trial glasses near their measured densities. So fast a quench leaves more disorder than a real glass has, and the composition may really crystallise or unmix. VASP then calculated the cells in r²SCAN+rVV10 at one k-point, without spin. A cell counts as relaxed if no force is over 0.15 eV/Å. A learned potential proposes how the ions follow a strain or a field, and directions in which it slides are pinned. That can leave one cell's modulus a fifth too high. The moduli are Voigt's averages, an upper bound. Neighbours are counted within 0.4 Å of the sum of their covalent radii but not across four-membered rings, and their means are over the atoms. The mean bond length averages each kind of bond's median. The formation energy is from the elements' crystals and molecules, whose runs had their own cutoff and k-meshes, with no correction. The electrons' responses are plain r²SCAN's. The spectrum is of independent electrons on a finer mesh, with the empty bands raised by HSE06's shift. Tauc's line is fitted where α is 100,000 to 400,000 per cm. The index is at 1550 nm, from that spectrum alone. The index leaves out the defects' absorption, below the Tauc gap or under 0.25 eV in r²SCAN. A nearly gapless cell's index can be a fifth from the others'.", "check_against_measurements": {"summary": "Against measurements on chalcogenide films and glasses, this method's mean error, and its root-mean-square error in a change, were: density 3% low and 4% (32 cases, and 1 with no value); Young's modulus 14% low and 20% (32 cases); index 7% high and 11% (18 cases); dielectric constant κ 4% high and 24% (8 cases, and 2 with no value); Tauc gap 22% low and 29% (27 cases). Over amorphous materials of all sorts, they were 1% high and 2% for 50 bond lengths, and 1% high and 13% for 53 coordination numbers. Between like materials the Tauc gap did no better than predicting no change. There were too few cases to judge dielectric constant κ. No formation energy or thermal conductivity was compared.", "properties": {"density": {"bar": "met", "least_change_taken_as_resolved": "10%"}, "Young's modulus": {"bar": "missed, with an error in a change of 20%, against a bar of 13% and 44% for predicting no change", "least_change_taken_as_resolved": "22%"}, "refractive index": {"bar": "missed, with an error in a change of 11%, against a bar of 3.5% and 22% for predicting no change", "least_change_taken_as_resolved": "13%"}, "mean bond length": {"bar": "missed, with an error in a change of 2.7% among films, against a bar of 2% and 22% for predicting no change", "least_change_taken_as_resolved": "4%"}, "mean coordination number": {"bar": "missed, with an error in a change of 13% (15% among films), against a bar of 10% and 69% for predicting no change", "least_change_taken_as_resolved": "17%"}}, "failed": {"Tauc gap, between like materials": "an error in a change of 29%, against a bar of 9% and 24% for predicting no change"}}, "atoms_in_the_cell": {"As": 18, "Ge": 6, "Se": 7, "Te": 66}, "density_g_per_cm3": 5.451, "youngs_modulus_gpa": 17.904, "mean_coordination": 2.433, "mean_bond_length_angstrom": 2.702, "formation_energy_ev_per_atom": 0.081, "refractive_index": 4.718, "tauc_gap_ev": 0.618, "bulk_modulus_gpa": 15.924, "shear_modulus_gpa": 6.82, "hse06_gap_between_levels_at_gamma_ev": 0.905, "failures": ["It gave no response to a field. Its Born charges missed their sum rule by over 0.1 e an atom, as a stalled run's can, and it is left out."], "structure_from_the_learned_potential": {"cubic_cell_side_angstrom": 14.717, "positions_angstrom": {"As": [[2.503, 5.149, 9.861], [4.975, 9.081, 0.756], [12.627, 11.325, 5.656], [12.52, 7.116, 3.883], [2.473, 14.233, 13.534], [13.474, 5.218, 9.409], [6.828, 2.205, 5.756], [10.728, 3.952, 13.652], [10.418, 4.534, 6.953], [4.356, 1.866, 5.534], [0.397, 11.706, 11.734], [13.818, 6.288, 0.201], [14.269, 0.122, 6.486], [11.835, 2.934, 5.69], [7.544, 5.673, 5.032], [13.984, 10.113, 13.383], [6.181, 5.095, 7.965], [3.967, 6.722, 11.114]], "Ge": [[12.316, 6.047, 7.417], [5.756, 5.174, 10.394], [11.241, 13.152, 2.36], [5.039, 1.654, 9.164], [4.394, 8.234, 9.207], [10.312, 10.896, 14.307]], "Se": [[3.606, 2.807, 7.635], [13.953, 6.413, 5.68], [5.022, 3.021, 11.14], [13.18, 12.414, 3.601], [11.658, 12.785, 0.031], [9.911, 5.741, 4.768], [1.207, 14.234, 8.075]], "Te": [[10.523, 0.746, 6.217], [7.293, 14.557, 4.636], [6.854, 4.103, 3.008], [2.639, 10.245, 8.852], [5.339, 10.832, 2.751], [11.895, 6.86, 10.735], [10.77, 3.325, 9.861], [1.623, 3.972, 12.042], [2.707, 12.061, 2.202], [1.864, 12.063, 5.113], [1.752, 2.63, 1.404], [0.05, 7.782, 12.507], [10.278, 12.122, 6.612], [11.719, 0.812, 9.065], [6.771, 9.125, 13.485], [4.963, 5.228, 14.391], [6.401, 12.66, 9.726], [8.105, 5.723, 11.42], [3.848, 4.029, 4.059], [11.439, 8.355, 8.182], [9.152, 11.845, 3.059], [4.916, 13.215, 5.568], [7.438, 1.516, 8.216], [4.063, 14.058, 10.035], [10.457, 4.911, 1.395], [8.538, 1.584, 11.686], [13.596, 0.469, 11.404], [5.998, 11.296, 7.269], [10.291, 9.414, 1.733], [11.176, 9.143, 5.206], [7.885, 0.896, 0.798], [3.914, 1.568, 14.618], [7.576, 4.337, 13.767], [0.769, 6.849, 8.891], [6.583, 0.056, 13.017], [8.154, 6.849, 8.202], [1.057, 3.625, 4.775], [11.625, 10.046, 12.213], [6.0, 6.83, 1.742], [14.475, 10.653, 9.423], [14.102, 8.597, 2.32], [11.781, 1.012, 2.201], [7.463, 8.215, 4.225], [11.321, 11.729, 9.176], [13.115, 4.482, 2.324], [4.819, 8.859, 4.957], [10.556, 1.342, 13.934], [1.478, 9.377, 5.696], [5.487, 0.43, 2.294], [7.923, 11.592, 13.476], [2.251, 8.439, 14.168], [1.958, 5.916, 0.703], [6.922, 9.054, 9.442], [1.099, 1.401, 10.035], [3.0, 10.931, 11.699], [13.773, 2.539, 7.472], [0.581, 13.609, 0.473], [11.072, 7.188, 14.437], [1.855, 7.825, 3.302], [0.821, 0.909, 4.254], [13.432, 4.213, 13.018], [4.053, 12.262, 14.234], [9.899, 13.866, 10.608], [9.389, 2.311, 3.059], [4.244, 6.674, 7.068], [14.546, 1.676, 14.305]]}}, "structure_relaxed_by_dft": {"cubic_cell_side_angstrom": 14.854, "positions_angstrom": {"As": [[2.595, 5.026, 9.995], [4.988, 9.216, 0.715], [12.983, 11.617, 5.668], [12.552, 7.572, 4.008], [2.739, 14.147, 13.636], [13.574, 5.176, 9.396], [6.846, 2.157, 5.803], [10.753, 4.045, 13.818], [10.602, 4.506, 6.776], [4.351, 1.834, 5.636], [14.839, 11.78, 11.798], [13.889, 6.343, 0.04], [14.432, 0.172, 6.534], [12.154, 3.009, 5.52], [7.66, 5.854, 5.039], [13.94, 10.021, 13.399], [6.242, 5.139, 8.025], [4.047, 6.605, 11.286]], "Ge": [[12.396, 6.094, 7.403], [5.828, 5.079, 10.48], [11.472, 13.417, 2.209], [5.075, 1.597, 9.24], [4.38, 8.159, 9.406], [10.358, 11.131, 14.429]], "Se": [[3.682, 2.845, 7.742], [14.004, 6.608, 5.685], [5.063, 2.921, 11.232], [13.37, 12.798, 3.589], [11.899, 12.93, 14.742], [10.076, 5.901, 4.861], [1.28, 14.471, 8.111]], "Te": [[10.501, 0.916, 5.478], [7.216, 14.623, 4.679], [6.968, 4.172, 3.094], [2.675, 10.137, 9.083], [5.348, 10.863, 2.879], [12.063, 6.878, 10.786], [10.554, 3.351, 10.219], [1.499, 3.975, 12.099], [2.831, 12.144, 2.374], [1.858, 12.166, 5.243], [1.898, 2.509, 1.365], [0.001, 7.842, 12.299], [11.111, 12.998, 6.98], [11.766, 1.001, 9.407], [7.269, 8.918, 14.372], [4.873, 5.056, 14.599], [6.412, 12.723, 9.952], [8.144, 5.607, 11.587], [3.92, 4.012, 4.173], [11.531, 8.362, 8.335], [9.314, 12.192, 2.871], [4.953, 13.253, 5.796], [7.461, 1.45, 8.262], [4.114, 14.15, 10.147], [10.603, 5.131, 1.397], [8.533, 1.574, 11.761], [13.81, 0.526, 11.347], [6.103, 11.354, 7.47], [10.434, 9.754, 1.775], [11.281, 9.624, 5.333], [7.903, 0.792, 0.845], [4.031, 1.463, 14.685], [7.417, 4.163, 13.89], [0.832, 6.567, 8.765], [6.705, 14.738, 13.3], [8.12, 6.981, 8.3], [1.136, 3.738, 4.804], [11.491, 9.878, 12.405], [5.849, 6.812, 1.726], [14.265, 10.661, 9.483], [14.278, 8.943, 2.51], [12.0, 1.185, 1.915], [7.625, 8.299, 4.089], [11.613, 11.712, 9.534], [13.293, 4.813, 2.238], [4.922, 8.984, 5.043], [10.621, 1.416, 14.121], [1.842, 9.47, 5.761], [5.46, 0.439, 2.287], [7.972, 11.421, 13.386], [2.173, 8.493, 14.001], [1.758, 6.117, 0.692], [6.879, 9.057, 9.718], [1.134, 1.561, 10.006], [2.573, 11.064, 11.806], [13.827, 2.552, 7.549], [0.698, 13.642, 0.323], [11.033, 7.375, 14.533], [1.816, 7.824, 3.252], [0.772, 1.03, 4.293], [13.388, 4.29, 13.155], [4.206, 12.167, 14.52], [10.073, 14.1, 11.0], [9.57, 2.422, 3.147], [4.296, 6.699, 7.194], [14.814, 1.466, 14.531]]}}, "run_times": ["melt and quench on a learned NEP in LAMMPS, and an anneal on PET-MAD-S 1.6, 6 runs (97 to 103 atoms): 969 to 1,977 s each on 4 vCPUs (AMD EPYC).", "r²SCAN+rVV10 relaxation in VASP, 6 runs (97 to 103 atoms): 747 to 3,334 s each on 16 vCPUs (AMD EPYC).", "r²SCAN response to a field in VASP, 3 runs (97 to 103 atoms): 3,437 to 6,489 s each on 16 vCPUs (AMD EPYC, Intel Xeon).", "r²SCAN+rVV10 elastic constants in VASP, 6 runs (97 to 103 atoms): 1,403 to 2,009 s each on 16 vCPUs (AMD EPYC, Intel Xeon).", "HSE06 levels in VASP, 4 runs (97 to 103 atoms): 189 to 329 s each on 16 vCPUs (AMD EPYC, Intel Xeon).", "r²SCAN optical spectrum in VASP, 4 runs (97 to 103 atoms): 540 to 1,028 s each on 16 vCPUs (AMD EPYC, Intel Xeon).", "r²SCAN+rVV10 force constants in VASP (103 atoms): 908 s on 16 vCPUs (AMD EPYC).", "r²SCAN response to a field in VASP, with no result: 145 s on 16 vCPUs (AMD EPYC)."]}